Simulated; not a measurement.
{"material": "amorphous Ge₂₄Sb₈Te₆₈", "nominal_atomic_percent": {"Ge": 24.0, "Sb": 8.0, "Te": 68.0}, "how_its_cells_were_made": "A learned potential (a NEP) cooled 6 melts of about 100 atoms (starting temperature 1200 K) at 0.7 to 2.1 K/ps, under 0.3 GPa, and another, PET-MAD, annealed them. VASP, in r²SCAN+rVV10 without spin, then relaxed each glass's atoms and volume at 0 K. The melts were cooled under a load, which was chosen to bring six trial glasses near their measured densities. So fast a quench leaves more disorder than a real glass has, and the composition may really crystallise or unmix.", "cell": "Number 3 of 6. One cell's values scatter about the glass's.", "atoms_in_the_cell": {"Ge": 24, "Sb": 8, "Te": 68}, "structure": {"method": "A learned potential's quench, last relaxed in r²SCAN+rVV10 by our DFT code.", "cubic_cell_side_angstrom": 15.056, "positions_angstrom": {"Ge": [[2.68, 14.06, 10.88], [7.54, 5.03, 10.38], [14.74, 6.63, 13.79], [5.33, 14.9, 13.92], [4.59, 3.39, 13.79], [8.03, 2.6, 6.99], [9.06, 12.34, 12.49], [13.39, 12.56, 7.71], [12.45, 13.46, 1.16], [9.32, 10.49, 3.76], [0.02, 2.18, 3.87], [12.08, 2.1, 1.77], [0.53, 7.45, 7.77], [5.06, 2.37, 9.26], [9.78, 14.95, 9.95], [0.58, 13.34, 14.09], [3.94, 8.14, 6.07], [0.88, 1.06, 1.74], [1.4, 11.04, 7.12], [7.75, 8.88, 2.68], [3.2, 6.31, 0.25], [4.58, 1.18, 2.57], [0.34, 10.07, 1.68], [1.2, 11.04, 11.0]], "Sb": [[5.31, 11.63, 4.4], [11.23, 5.75, 11.67], [10.48, 9.13, 14.67], [11.51, 0.43, 6.3], [8.83, 5.17, 3.3], [12.11, 7.78, 5.64], [8.41, 0.98, 1.37], [13.05, 4.53, 7.83]], "Te": [[2.71, 7.92, 11.75], [7.49, 7.31, 4.91], [2.08, 6.8, 2.57], [11.81, 12.82, 5.57], [0.08, 8.83, 11.94], [6.84, 2.2, 3.36], [9.0, 3.07, 9.42], [9.73, 9.47, 6.11], [5.32, 14.37, 7.09], [13.88, 11.31, 14.82], [3.05, 0.73, 12.89], [12.3, 5.59, 14.26], [14.26, 9.91, 8.02], [4.87, 6.32, 4.37], [6.31, 12.66, 12.98], [0.73, 13.47, 6.69], [5.42, 9.86, 2.21], [1.6, 4.74, 13.92], [1.55, 13.55, 1.79], [2.97, 2.74, 1.19], [11.14, 6.79, 3.12], [14.67, 7.42, 1.35], [12.2, 3.03, 10.71], [11.47, 10.85, 2.27], [9.53, 8.89, 11.98], [7.7, 7.23, 8.97], [13.34, 3.96, 3.07], [12.35, 11.16, 11.65], [8.84, 12.43, 9.41], [5.67, 3.65, 7.03], [5.29, 13.38, 9.94], [5.7, 8.53, 10.33], [10.15, 14.78, 12.6], [5.02, 4.44, 10.95], [14.75, 2.63, 11.7], [2.71, 11.94, 12.97], [7.95, 12.65, 4.17], [10.82, 0.23, 3.08], [14.2, 1.38, 6.19], [14.38, 6.11, 9.78], [2.11, 3.29, 5.03], [10.02, 3.22, 0.62], [13.72, 9.96, 3.89], [5.77, 9.95, 6.67], [9.88, 3.55, 5.38], [3.09, 10.84, 9.1], [11.13, 10.91, 9.18], [6.9, 1.95, 13.94], [10.92, 6.43, 7.89], [9.16, 11.54, 0.21], [1.2, 3.6, 9.54], [5.5, 5.18, 0.6], [3.1, 6.71, 8.1], [2.73, 1.26, 8.83], [2.04, 9.6, 5.0], [7.98, 15.01, 6.72], [13.82, 1.01, 0.05], [8.71, 4.96, 12.7], [6.88, 8.83, 12.87], [14.7, 5.89, 5.77], [14.18, 13.5, 3.23], [3.23, 0.76, 4.78], [5.11, 13.99, 1.33], [14.46, 13.0, 11.06], [8.36, 7.39, 0.62], [3.54, 8.7, 14.24], [6.71, 0.68, 10.46], [12.47, 14.82, 8.97]]}}, "density": {"method": "The volume that VASP's r²SCAN+rVV10 gave after the learned potential's quench.", "known_error": "It was about 4% under the measured density in 32 chalcogenide glasses and films.", "g_per_cm3": 5.54}, "thermal_conductivity": {"method": "Calculated by the harmonic theory of Allen and Feldman, in r²SCAN+rVV10 without spin, by our plane-wave PAW DFT code. That relaxed the cell's atoms again at its volume, to 0.003 eV/Å, and found its force constants by perturbation theory, at 300 eV and Γ. They were interpolated to 4×4×4 wavevectors, with the long-ranged forces of the Born charges. A mode's diffusivity sums its couplings to the others by the heat flux, and we gave that sum's delta function a Gaussian's standard deviation of 0.27 meV, which is four spacings of the lower half of the modes. The modes have Bose–Einstein statistics, and the structure is frozen at every temperature. Anharmonicity, the long free paths of sound waves, any electrons' heat and a film's interfaces are left out.", "known_error": "It usually reads low, and it failed its check on changes. For about 35 chalcogenide glasses and films at room temperature, it gave a median of about 0.75 of the measured value, and 0.6 to 1.15 for eight in ten. Most bulk selenides read about 0.7, as did Ge₂Sb₂Te₅, the best-measured film, while one laboratory's films and two Te-rich glasses mostly read high. It followed the changes among bulk Ge–Ga–Se glasses, but among like tellurides it did worse than assuming none. Other temperatures are unchecked, and many such glasses soften or crystallise below 600 K.", "at_300_k_w_per_m_k": 0.139, "along_x_y_and_z_at_300_k_w_per_m_k": [0.155, 0.126, 0.137], "by_temperature_w_per_m_k": {"100 K": 0.132, "150 K": 0.136, "200 K": 0.138, "250 K": 0.139, "300 K": 0.139, "400 K": 0.14, "500 K": 0.14, "600 K": 0.14}}, "dielectric_response": {"method": "Perturbation theory in r²SCAN+rVV10 by our DFT code, on one shifted k-point, with the ions' part from the harmonic modes at Γ. One soft mode can dominate that part in a cell.", "known_error": "These weren't checked against measurements, and defect levels in a quenched cell's gap can inflate them. In 99 chalcogenide cells the electronic constant was a median 6% above that of a method in VASP, and the static one 9%. In this cell, the program warned that the k-points may be too few for this response.", "electronic_dielectric_constant": 19.8, "static_dielectric_constant": 48.1, "mean_born_charges_e": {"Ge": 2.21, "Sb": 3.14, "Te": -1.15}}, "notes_on_the_results": {"remarks": ["2 of the 6 melts showed Bragg peaks at first, and ended amorphous only when cooled again, faster."]}, "run_times": ["r²SCAN+rVV10 relaxation, perturbation theory with a field and Allen–Feldman sums in our DFT code (100 atoms): 3,143 s on 16 vCPUs (AMD EPYC)."]}